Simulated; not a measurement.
{"formula": "SrCa2LaPd", "space_group": "P4/mmm", "property": "electric field gradients and quadrupole couplings", "method": {"name": "r²SCAN", "program": "our DFT code", "known_error": "In our tests on 74 crystals, 83 quadrupole couplings of various elements lay typically 10% from the measured ones, and within 25% four times in five, though small ones can be far off."}, "notes": ["The gradients are for atoms at rest. Vzz is the tensor's principal value of largest size. A coupling is the size of eQVzz/h, for the isotope's tabulated quadrupole moment Q (Stone, IAEA, INDC(NDS)-0833, 2021).", "The gradient at Pd is what is left of large parts that cancel. In our repeats of gradients over 0.3 × 10²¹ V/m² that passed our other checks, our DFT code's and VASP's sizes differed by over a quarter at 3 of 36 sites of Pd and 12 of 55 of Pt."], "caution": "Some of these results are doubtful; see the notes after them.", "values": {"sites": {"Sr": {"Vzz_1e21_V_per_m2": 1.61, "asymmetry": 0.0, "isotope": "87Sr", "quadrupole_coupling_size_MHz": 11.9, "highest_NQR_line_MHz": 1.98}, "Ca": {"Vzz_1e21_V_per_m2": -4.69, "asymmetry": 0.1, "isotope": "43Ca", "quadrupole_coupling_size_MHz": 4.63, "highest_NQR_line_MHz": 0.99}, "La": {"Vzz_1e21_V_per_m2": -6.83, "asymmetry": 0.0, "Vzz_axis": "along c (towards a neighbouring Pd)", "isotope": "139La", "quadrupole_coupling_size_MHz": 34.0, "highest_NQR_line_MHz": 7.29}, "Pd": {"Vzz_1e21_V_per_m2": 17.6, "asymmetry": 0.0, "isotope": "105Pd", "quadrupole_coupling_size_MHz": 281, "highest_NQR_line_MHz": 84.2}}}, "structure": {"cell": {"a": 5.882, "c": 5.611}, "sites": [["Sr", "1a", 0, 0, 0], ["Ca", "2e", 0, 0.5, 0.5], ["La", "1c", 0.5, 0.5, 0], ["Pd", "1d", 0.5, 0.5, 0.5]], "relaxed_in": "r²SCAN", "starting_structure": "a calculated one from the Alexandria database"}, "ground_state": {"method": "r²SCAN", "program": "our DFT code", "energy_above_hull_meV_per_atom": 40, "magnetic_order": "none"}, "notes_on_the_results": {"notes": ["At Sr, Ca and Pd, a coarser mesh of k-points may change the gradient by up to a quarter, or by 0.04 × 10²¹ V/m² where it is small."]}, "run_times": {"this_property": ["Our DFT code, r²SCAN single point with electric field gradients, 2 runs (5 atoms): 18 s (972 k-points) and 30 s (1,960 k-points) on 4 vCPUs (AMD EPYC)."]}}